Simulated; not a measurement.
{"material": "amorphous SiO₂/largely crystalline HfO₂ with an oxide layer of Sm", "family": "dipole layers between amorphous silica and largely crystalline hafnia", "design": {"dopant": "Sm", "codopant": null, "share": 50}, "added_cations_1e14_per_cm2": {"Sm": 7.26}, "method": "Learned potentials made this structure. NEP89 quenched the two films, and PET-MAD relaxed them, and then, with every mass set to 25 u, melted the middle of the stack at 5000 K, held it at 3200 K for 4.5 ps, cooled it to 1400 K in 9 ps and then to 100 K, and relaxed it. r²SCAN in our DFT code at 500 eV (PAW, Γ point, dipole correction) then relaxed it for up to 12 steps, towards 0.12 eV/Å. Atoms tagged 0 stayed where the potentials put them, and those tagged 2 moved as one body. The undoped stacks' and crystalline oxides' values were calculated beforehand in our DFT code, with the same PAW files. A threshold shift is the vacuum step of a blank, which is the same stack with a layer of HfO₂, less this stack's. The learned potential is poor for open 4f shells, so it melted Y in place of Sm, and only the DFT relaxation tells the two apart. There Sm is trivalent, with its 4f electrons held in the core, so their levels are left out of the gap.", "check_against_measurements": "This method missed its check: for six elements, differences between mean shifts were 0.32 V off, where 0.25 was allowed and predicting no change gives 0.44. That supports a large change's direction, and not its size. The other quantities are unchecked. No measured shift was compared for Sm.", "limits": "There is no silicon channel, gate metal or fixed charge, and the layer was put at the interface by hand. The potentials have no explicit long-range electrostatics. PET-MAD's energies favour large dipoles more than r²SCAN's do, so it probably exaggerates differences between layers. The slab's free faces can set its gap. The melt's height is fixed by an assumed volume for each oxide, which the added thickness mostly repeats.", "note": "This is one small glass. Its step scatters from glass to glass by 0.6 to 1.2 V, depending on the layer, so only the mean of many is a prediction. A state's shares are as our DFT code divides it among the atoms, and another division would give other shares.", "caution": "Some of these results are doubtful; see the notes after them.", "zero_of_the_shifts": "The blank only adds HfO₂ to HfO₂, which should shift nothing, yet its vacuum step lies 0.26 ± 0.05 V from that of the stack with no layer, for an unknown cause. So the zero of these shifts is unsure by about that much, and those from the blank were mostly more negative than the measured ones.", "threshold_shift_of_all_cells_V": {"mean": -0.612, "standard_error": 0.08, "cells": 127, "mean_from_the_stack_with_no_layer": -0.344}, "r2SCAN": {"vacuum_step_hafnia_less_silica_eV": -0.776, "slab_gap_eV": 4.043, "highest_filled_state_shares": {"Si": 0.0, "O": 0.95, "Hf": 0.03, "Sm": 0.02}, "lowest_empty_state_shares": {"Si": 0.0, "O": 0.4, "Hf": 0.6, "Sm": 0.0}, "threshold_shift_V": -1.141, "largest_force_left_eV_per_angstrom": 1.057, "dopants": {"Sm": {"effective_coordination_number": 5.82, "oxygen_bond_angstrom": 2.354, "share_of_its_oxygens_on_Si": 0.38, "share_of_its_oxygens_on_Hf": 0.69}}, "Si_O_Si_bridges": 43, "oxygens_on_one_Si": 10, "O_O_bonds": 0}, "structure_from_the_learned_potentials": {"cell_angstrom": [10.5, 10.5, 29.0], "elements": "Si Si O O Si O Si O O O O O Si O O O Si O O O O Si O O Si O O O O O Si O O O O O O Si O O Si O O O Si O O O O O O Si O Si O O O Si O Si Si O Si Si Si Si Si O Si O Si O O O O Hf O Hf O O Hf O O Hf Hf Hf O Hf Hf O Hf O O O O O O O O Hf Hf O O O Hf Hf O Hf O O O O O Hf O O Hf Hf O O O Hf O O O O O Hf O O O Hf Hf O O O O Hf Hf Hf O O O O O Sm O Sm Sm O O O Sm O Sm O Sm O O O O Sm O Sm", "tags": "11101100101010010100111100111001100011101110011100100000011110100000011022212222111112112111122221212221221222112112221111211121112221221121212111111111111111111111", "positions_angstrom": [[8.696, 7.781, 11.313], [8.747, 1.536, 10.735], [9.429, 7.788, 9.847], [8.092, 8.083, 7.624], [0.265, 2.979, 8.94], [7.346, 8.675, 11.374], [3.524, 4.917, 7.649], [3.116, 3.634, 6.705], [3.76, 0.457, 10.874], [4.098, 6.416, 5.158], [5.407, 2.41, 11.819], [0.769, 2.7, 5.728], [9.947, 0.965, 15.099], [2.774, 8.664, 6.127], [2.64, 6.227, 7.29], [7.71, 1.495, 9.505], [5.498, 5.743, 5.79], [10.092, 2.207, 10.16], [1.29, 6.825, 5.202], [4.812, 10.078, 5.722], [2.412, 6.389, 13.774], [2.47, 4.165, 10.368], [9.256, 0.114, 11.285], [5.43, 9.388, 9.747], [6.309, 0.128, 5.916], [5.06, 5.32, 7.296], [2.638, 5.353, 11.481], [7.034, 8.415, 14.679], [3.516, 4.503, 9.194], [6.863, 2.955, 7.359], [2.055, 2.389, 6.684], [5.122, 1.624, 9.083], [8.923, 2.235, 15.095], [10.346, 6.828, 7.543], [1.585, 2.335, 8.243], [8.13, 5.674, 8.637], [0.803, 1.324, 15.943], [5.86, 8.293, 10.854], [2.824, 2.804, 11.19], [6.619, 6.899, 5.734], [10.302, 9.89, 12.314], [1.273, 9.597, 11.814], [8.219, 6.212, 11.373], [3.594, 10.123, 8.157], [2.75, 7.057, 5.896], [8.02, 2.394, 11.914], [6.727, 4.268, 10.563], [6.041, 6.825, 10.099], [6.418, 1.572, 5.156], [9.166, 7.465, 5.302], [9.656, 8.343, 12.486], [3.431, 10.082, 6.55], [10.021, 4.987, 5.791], [7.791, 7.989, 6.016], [2.642, 0.963, 6.186], [6.151, 4.342, 5.182], [6.517, 0.387, 7.501], [2.308, 4.902, 13.047], [0.968, 4.251, 9.705], [4.458, 0.156, 9.437], [3.906, 1.756, 11.895], [9.66, 3.036, 7.712], [7.255, 5.717, 10.111], [9.029, 7.041, 8.463], [10.364, 6.546, 5.932], [6.956, 3.012, 5.726], [6.589, 1.735, 8.386], [8.534, 3.008, 5.329], [9.867, 3.431, 6.137], [4.846, 8.336, 12.133], [6.698, 3.38, 11.943], [7.341, 9.453, 5.463], [5.916, 7.38, 23.837], [8.308, 9.129, 21.83], [3.108, 0.38, 23.785], [3.125, 5.592, 19.735], [5.587, 2.13, 22.026], [9.725, 0.376, 22.316], [5.915, 0.38, 23.838], [3.059, 9.131, 21.828], [0.669, 5.814, 14.944], [4.868, 2.941, 16.07], [9.323, 3.856, 20.296], [2.752, 2.317, 19.782], [5.436, 3.653, 17.934], [7.06, 9.129, 23.415], [1.884, 7.229, 19.563], [8.107, 2.321, 19.657], [4.474, 7.38, 22.311], [9.469, 7.426, 20.203], [2.705, 9.281, 19.713], [4.185, 0.328, 20.06], [8.95, 0.358, 20.018], [5.587, 5.629, 22.025], [3.058, 2.131, 21.828], [0.666, 0.377, 23.841], [3.058, 5.633, 21.829], [3.803, 2.178, 18.113], [8.356, 3.881, 23.79], [5.419, 7.479, 18.228], [1.812, 5.627, 23.416], [5.915, 3.881, 23.839], [0.336, 9.128, 22.028], [7.064, 4.183, 16.432], [7.061, 5.629, 23.416], [1.811, 2.128, 23.416], [1.34, 7.293, 16.216], [7.06, 2.129, 23.416], [0.666, 3.878, 23.844], [3.107, 3.88, 23.784], [1.857, 4.052, 19.424], [9.146, 8.924, 18.06], [8.308, 2.131, 21.831], [2.813, 8.745, 16.313], [6.397, 1.831, 18.487], [3.108, 7.38, 23.787], [9.724, 7.378, 22.316], [4.475, 3.881, 22.312], [7.005, 4.147, 19.22], [4.64, 7.914, 16.15], [4.333, 7.391, 20.163], [8.305, 5.592, 19.72], [0.336, 5.628, 22.029], [6.941, 7.186, 19.651], [2.942, 9.008, 14.319], [4.525, 5.58, 18.13], [0.335, 2.128, 22.031], [4.99, 0.441, 17.836], [1.499, 9.269, 17.933], [9.311, 2.234, 18.118], [0.668, 7.378, 23.84], [1.812, 9.126, 23.415], [9.724, 3.877, 22.317], [3.189, 3.786, 13.755], [8.357, 7.38, 23.79], [8.357, 0.378, 23.788], [1.575, 0.628, 19.675], [8.062, 8.918, 19.744], [4.475, 0.381, 22.313], [7.601, 9.193, 16.432], [5.586, 9.131, 22.025], [3.996, 9.057, 18.191], [8.308, 5.632, 21.831], [4.324, 3.826, 20.184], [9.456, 5.577, 18.131], [2.894, 2.252, 15.284], [7.064, 7.214, 17.004], [7.138, 6.141, 15.112], [2.659, 8.112, 12.429], [6.54, 9.474, 18.344], [0.723, 4.668, 13.259], [10.26, 0.3, 13.655], [10.459, 0.358, 18.058], [9.21, 5.809, 15.225], [0.24, 7.328, 18.169], [1.011, 4.314, 16.081], [5.056, 9.56, 14.384], [6.308, 0.252, 15.996], [3.697, 0.189, 16.21], [3.834, 1.158, 13.418], [9.251, 10.296, 16.009], [9.456, 3.882, 16.695], [6.698, 4.121, 13.389], [6.7, 2.562, 15.014]]}, "structure_after_r2SCAN": {"cell_angstrom": [10.5, 10.5, 29.0], "elements": "Si Si O O Si O Si O O O O O Si O O O Si O O O O Si O O Si O O O O O Si O O O O O O Si O O Si O O O Si O O O O O O Si O Si O O O Si O Si Si O Si Si Si Si Si O Si O Si O O O O Hf O Hf O O Hf O O Hf Hf Hf O Hf Hf O Hf O O O O O O O O Hf Hf O O O Hf Hf O Hf O O O O O Hf O O Hf Hf O O O Hf O O O O O Hf O O O Hf Hf O O O O Hf Hf Hf O O O O O Sm O Sm Sm O O O Sm O Sm O Sm O O O O Sm O Sm", "tags": "11101100101010010100111100111001100011101110011100100000011110100000011022212222111112112111122221212221221222112112221111211121112221221121212111111111111111111111", "positions_angstrom": [[8.529, 7.7, 11.305], [8.721, 1.552, 10.706], [9.344, 7.77, 9.873], [8.092, 8.083, 7.624], [0.249, 2.924, 8.943], [7.142, 8.515, 11.45], [3.524, 4.917, 7.649], [3.116, 3.634, 6.705], [3.722, 0.426, 10.812], [4.098, 6.416, 5.158], [5.43, 2.301, 11.796], [0.769, 2.7, 5.728], [9.178, 0.808, 14.852], [2.774, 8.664, 6.127], [2.64, 6.227, 7.29], [7.723, 1.499, 9.458], [5.498, 5.743, 5.79], [10.142, 2.029, 10.115], [1.29, 6.825, 5.202], [4.812, 10.078, 5.722], [2.064, 6.237, 13.711], [2.421, 4.145, 10.363], [8.963, 0.096, 11.33], [5.48, 9.413, 9.698], [6.309, 0.128, 5.916], [5.06, 5.32, 7.296], [2.589, 5.292, 11.506], [6.413, 8.366, 14.415], [3.457, 4.525, 9.194], [6.863, 2.955, 7.359], [2.055, 2.389, 6.684], [5.119, 1.628, 9.076], [8.011, 1.911, 14.601], [10.346, 6.828, 7.543], [1.585, 2.335, 8.243], [8.13, 5.674, 8.637], [-0.226, 1.483, 15.882], [5.696, 8.215, 10.766], [2.823, 2.791, 11.165], [6.619, 6.899, 5.734], [10.098, 9.845, 12.239], [1.002, 9.647, 11.54], [8.085, 6.12, 11.299], [3.594, 10.123, 8.157], [2.75, 7.057, 5.896], [8.049, 2.601, 11.739], [6.562, 4.222, 10.314], [5.944, 6.796, 9.944], [6.418, 1.572, 5.156], [9.166, 7.465, 5.302], [9.533, 8.256, 12.444], [3.431, 10.082, 6.55], [10.021, 4.987, 5.791], [7.791, 7.989, 6.016], [2.642, 0.963, 6.186], [6.151, 4.342, 5.182], [6.517, 0.387, 7.501], [2.387, 4.734, 13.098], [0.904, 4.206, 9.739], [4.478, 0.147, 9.408], [3.882, 1.713, 11.811], [9.66, 3.036, 7.712], [7.145, 5.686, 9.996], [9.029, 7.041, 8.463], [10.364, 6.546, 5.932], [6.956, 3.012, 5.726], [6.589, 1.735, 8.386], [8.534, 3.008, 5.329], [9.867, 3.431, 6.137], [4.477, 8.187, 11.844], [6.638, 3.418, 11.74], [7.341, 9.453, 5.463], [5.016, 7.197, 23.546], [7.409, 8.946, 21.539], [2.209, 0.196, 23.494], [2.228, 5.45, 19.438], [4.687, 1.947, 21.736], [8.826, 0.193, 22.025], [5.016, 0.197, 23.547], [2.159, 8.948, 21.537], [0.32, 5.49, 14.725], [4.198, 2.54, 16.152], [8.449, 3.659, 20.003], [1.791, 2.125, 19.533], [4.504, 3.492, 17.902], [6.16, 8.946, 23.124], [1.01, 7.046, 19.231], [7.174, 2.141, 19.416], [3.574, 7.197, 22.02], [8.602, 7.227, 19.899], [1.874, 9.087, 19.403], [3.286, 0.155, 19.785], [8.077, 0.184, 19.786], [4.687, 5.446, 21.734], [2.158, 1.948, 21.538], [-0.233, 0.193, 23.55], [2.158, 5.45, 21.538], [2.707, 1.96, 17.818], [7.457, 3.698, 23.499], [4.611, 7.329, 17.9], [0.912, 5.444, 23.125], [5.016, 3.698, 23.548], [-0.563, 8.945, 21.737], [6.35, 4.122, 15.993], [6.161, 5.446, 23.125], [0.912, 1.944, 23.125], [0.677, 7.123, 15.854], [6.161, 1.946, 23.125], [-0.234, 3.695, 23.553], [2.207, 3.696, 23.493], [0.951, 3.898, 19.232], [8.296, 8.787, 17.801], [7.408, 1.948, 21.54], [2.082, 8.615, 15.977], [5.373, 1.669, 18.486], [2.208, 7.197, 23.496], [8.824, 7.194, 22.025], [3.575, 3.698, 22.021], [6.148, 4.008, 18.939], [3.925, 7.834, 15.869], [3.439, 7.244, 19.872], [7.502, 5.41, 19.404], [-0.564, 5.445, 21.738], [6.087, 6.976, 19.341], [2.286, 8.874, 13.96], [3.644, 5.442, 17.857], [-0.564, 1.945, 21.74], [4.134, 0.326, 17.538], [0.722, 9.118, 17.588], [8.212, 2.002, 17.797], [-0.232, 7.194, 23.55], [0.913, 8.943, 23.124], [8.824, 3.694, 22.026], [3.526, 3.87, 13.851], [7.457, 7.197, 23.499], [7.458, 0.195, 23.497], [0.686, 0.404, 19.499], [7.181, 8.723, 19.476], [3.576, 0.198, 22.022], [6.827, 9.085, 16.203], [4.687, 8.947, 21.734], [3.184, 8.915, 17.88], [7.408, 5.449, 21.54], [3.465, 3.624, 19.829], [8.605, 5.314, 17.787], [2.099, 2.303, 15.301], [6.31, 7.115, 16.726], [6.661, 5.991, 14.75], [2.195, 7.86, 12.07], [5.685, 9.32, 18.134], [0.909, 4.026, 13.281], [10.055, 0.177, 13.634], [9.602, 0.216, 17.855], [8.84, 5.542, 14.843], [-0.615, 7.131, 17.739], [0.596, 4.103, 16.015], [4.426, 9.512, 14.097], [5.51, 0.108, 15.859], [2.804, 0.088, 15.906], [3.752, 1.19, 13.335], [8.55, 10.06, 15.675], [8.736, 3.563, 16.306], [6.444, 4.284, 13.07], [5.698, 2.534, 14.53]]}, "notes_on_the_results": {"known_limit": "Where our DFT code holds a lanthanide's 4f shell in the core, it uses pslibrary's PAW files with an added f projector. That projector was set by agreement with VASP, so a repeat in VASP isn't wholly independent. "}, "run_times": ["melt and quench of 2 cells with the learned potential PET-MAD, 64 runs (164 atoms): 2,172 to 5,386 s each on 4 vCPUs (AMD EPYC, Intel Xeon).", "r²SCAN relaxation in our DFT code, 128 runs (164 atoms): 154 to 1,190 s each on 16 vCPUs (AMD EPYC, Intel Xeon).", "HSE06 single point in our DFT code, 4 runs (164 atoms): 457 to 624 s each on 16 vCPUs (AMD EPYC)."]}